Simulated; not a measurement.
{"formula": "Cs5As2Br12", "space_group": "R-3m", "property": "electric field gradients and quadrupole couplings", "method": {"name": "r²SCAN+rVV10", "program": "dft", "known_error": "In our tests on 74 crystals, 83 quadrupole couplings of various elements lay typically 10% from the measured ones, and within 25% four times in five, though small ones can be far off."}, "notes": ["The gradients are for atoms at rest. Vzz is the tensor's principal value of largest size. A coupling is the size of eQVzz/h, for the isotope's tabulated quadrupole moment Q (Stone, IAEA, INDC(NDS)-0833, 2021). A site's number counts its element's sites in the structure's order."], "caution": "Some of these results are doubtful; see the notes after them.", "structure": {"cell": {"a": 7.571, "c": 44.367}, "sites": [["Cs", "3a", 0, 0, 0], ["Cs", "6c", 0, 0, 0.2015], ["Cs", "6c", 0, 0, 0.4012], ["As", "6c", 0, 0, 0.0979], ["Br", "18h", 0.1602, 0.8398, 0.1311], ["Br", "18h", 0.1665, 0.8335, 0.7296]], "relaxed_in": "r²SCAN+rVV10", "starting_structure": "a calculated one from the Alexandria database"}, "values": {"sites": {"Cs1": {"Vzz_1e21_V_per_m2": -11.5, "asymmetry": 0.0, "isotope": "133Cs", "quadrupole_coupling_size_MHz": 0.955, "highest_NQR_line_MHz": 0.205}, "Cs2": {"Vzz_1e21_V_per_m2": -0.51, "asymmetry": 0.01, "isotope": "133Cs", "quadrupole_coupling_size_MHz": 0.043, "highest_NQR_line_MHz": 0.009}, "Cs3": {"Vzz_1e21_V_per_m2": 5.07, "asymmetry": 0.0, "isotope": "133Cs", "quadrupole_coupling_size_MHz": 0.421, "highest_NQR_line_MHz": 0.09}, "As": {"Vzz_1e21_V_per_m2": -0.36, "asymmetry": 0.0, "isotope": "75As", "quadrupole_coupling_size_MHz": 2.72, "highest_NQR_line_MHz": 1.36}, "Br1": {"Vzz_1e21_V_per_m2": 41.7, "asymmetry": 0.01, "Vzz_axis": "towards a neighbouring As", "isotope": "79Br", "quadrupole_coupling_size_MHz": 311, "highest_NQR_line_MHz": 155}, "Br2": {"Vzz_1e21_V_per_m2": 31.9, "asymmetry": 0.02, "Vzz_axis": "towards a neighbouring As", "isotope": "79Br", "quadrupole_coupling_size_MHz": 238, "highest_NQR_line_MHz": 119}}}, "ground_state": {"method": "r²SCAN+rVV10", "program": "dft", "energy_above_hull_meV_per_atom": 50, "magnetic_order": "none"}, "notes_on_the_results": {"notes": ["By Löwdin's projections, Br1's p orbital along the axis of Vzz holds 1.51 electrons, and the two across it 1.87 each on average; Br2's p orbital along the axis of Vzz holds 1.59 electrons, and the two across it 1.86 each on average. These counts move charge from anions to cations, so they compare only between sites with like neighbours, and to about 0.03 electron. In our tests such counts followed large changes of a gradient, but not always those of about 10%.", "At Cs1, Cs2, Cs3 and As, a coarser mesh of k-points may change the gradient by up to a quarter, or by 0.04 × 10²¹ V/m² where it is small.", "The remaining notes are on the crystal's structure and ground state.", "The crystal's relaxation began in space group C2/m with 19 atoms in the primitive cell, and ended within 0.03 Å of the higher symmetry of space group R-3m.", "In our runs, under 1% of the halogen-rich crystals that began from a measured structure were metals without moments. So the real crystal may distort, split its valences or take moments, and have a gap, though HSE06 seldom opened one in such a metal's own structure."]}, "run_times": {"this_property": ["r²SCAN+rVV10 single point with electric field gradients, 2 runs (19 atoms): 43 s (144 k-points) and 70 s (288 k-points) on 16 vCPUs (Intel Xeon).", "r²SCAN+rVV10 single point (19 atoms, 144 k-points): 52 s on 16 vCPUs (Intel Xeon).", "Together these used 44 vCPU-minutes."]}}